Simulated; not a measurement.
{"what": "Decomposition of CH2C(OH)CHCO in the gas", "formula": "C4H4O2", "about": "The first step by which one uncharged molecule falls into two, in the gas, which competes with atomic layer deposition. Routes of several steps, chains of radicals, reactions between molecules and those on surfaces weren't searched, and any of them can be far faster. The molecule is a precursor, a co-reactant or a possible by-product of a cycle that deposits a conductor, and may never have been made. Formulas show which atoms are joined, and no multiple bonds.", "method": {"program": "The DFT code, in Gaussian basis sets, with all electrons and scalar relativity (X2C), but for the values that are marked as in plane waves.", "search": "The learned potential OrbMol-v2 searched each species' shapes, conformers and spins. It also ranked the breaking of every bond outside a ring, and the usual eliminations, in which an atom or group moves through a ring of up to six to another that then leaves. It sought the saddles of up to six with low products. DFT followed the loss of each ligand from a metal, and what the potential found likeliest of the rest. Retro-ene steps, those that break two bonds of a ring, and most within one alkyl group weren't searched.", "structures": "The lowest few forms of each low spin, and the saddles, were relaxed in PBE0-D3(BJ), which also gave the harmonic vibrations. That used x2c-TZVPPall on C and H, and the energies' basis on other atoms.", "energies": "Single points on those structures, each with a search for lower electronic states, in x2c-TZVPPall (quadruple zeta from K on) with added diffuse functions, and with no counterpoise correction. Open shells are unrestricted, and so is a singlet where that lowers it. Each species has the spin that is lowest in ωB97M-V, which is the main method, and a saddle has the molecule's. ωB97M(2) is a double hybrid, which can fail badly for a partly filled d shell.", "CCSD(T)": "On restricted Hartree–Fock orbitals, in x2c-TZVPPall, plus MP2's change on going to x2c-QZVPPall with added diffuse functions. Hf to Hg instead have cc-pwCVTZ-PP and cc-pwCVQZ-PP, with core potentials. The valence is correlated, with any shells just under it. It isn't extrapolated to a complete basis.", "plane_waves": "Four functionals that are used on metals' surfaces are shown for comparison, and enter no rate. They are PAW single points on the same structures and spins, with 10 Å or more between periodic images, and cutoffs centred on 510 or 570 eV. RPBE has no dispersion, and optB88-vdW is close kin to rev-vdW-DF2, so their agreement shows little.", "thermal_terms": "An ideal gas of rigid rotors with unscaled harmonic vibrations, in one conformer. The entropy of modes under about 100 cm⁻¹ is damped by Grimme's formula. All the methods share these terms, and the spin–orbit shift.", "charges_and_bond_orders": "Intrinsic charges come from the DFT code's own form of intrinsic atomic orbitals, and bond orders are Wiberg–Mayer indices in similar orbitals.", "rates": "A channel with a saddle has transition-state theory's rate, with no tunnelling. One without is a rough ceiling, as no path was calculated: the equilibrium constant, times the rate at which its products would rejoin at every collision of hard spheres 5 Å across. That ceiling and kT/h cap every channel. A barrier to rejoining, a change of spin or the need to line up can make the real rate lower by powers of ten. Each is then slowed to 100 Pa of N2 by Lindemann and Hinshelwood's formula, with strong collisions and harmonic states. They're forward rates alone, and an error of 10 kJ/mol changes one 8-fold at 300 °C. The shared entropies' error can be tenfold too, and isn't in the spread."}, "check_against_measurements": "On 36 measured main-group bond enthalpies (nearly all to H, halogens or alkyls, and none of them to Ga or In), ωB97M-V is off by a mean of 10 kJ/mol (3.1%), and passes the marks that were set beforehand. A check on 9 measured activation energies (of β-hydride elimination from alkyls of B, Al and Ga, and of the decay of SiH4, Si2H6 and GeH4) missed its marks, as only 5 gave a saddle in PBE0. With ωB97M-V added for such saddles, 9 of the same cases give one, and ωB97M-V is off by a mean of 10 kJ/mol (6.3%), and most on Si2H6, whose saddle lies under its products. Its changes between like molecules are 83% off, and too few are clear for a verdict. Those had too few cases like this molecule's fastest channel to check it. Against 5 measured rates of silanes' and aluminium alkyls' eliminations at high pressure, the rates were off by a mean factor of 18.1 in ωB97M-V, 19.8 in PBE0-D3(BJ) and 86.0 in r²SCAN-D4. As free-energy barriers, in ωB97M-V, 8 differences between them of over 0.2 eV (0.68 on average) were 29% off, and 100% had the right sign. So ωB97M-V missed our pass mark (tenfold, with differences under 50% off and 85% right in sign). No transition metal's rate was checked, nor the slowing at low pressure.", "searched": {"starts_of_the_molecule": 32, "channels_ranked_by_the_learned_potential": 10, "saddles_sought": 2, "saddles_that_it_found": 2}, "doubts": ["A molecule with a ring or a multiple bond often falls apart fastest by a shift of hydrogen, a retro-ene step or its ring's opening, which the total lacks.", "Some of these results are doubtful; see the notes after them."], "channels": [{"reaction": "CH2C(OH)CHCO → CH2C(CH)OH + CO", "how": "a covalent bond breaks", "products_less_the_molecule": {"enthalpy_at_298_K_kJ_per_mol": {"ωB97M-V": 289.3, "PBE0-D3(BJ)": 306.6, "r²SCAN-D4": 293.3, "ωB97M(2)": 289.0, "CCSD(T)": 277.7}, "agreement": "They agree on its sign, and span 29 kJ/mol, or 10% of ωB97M-V's.", "the_same_in_plane_waves": {"rev-vdW-DF2": 314.7, "r²SCAN+rVV10": 293.7, "optB88-vdW": 304.9, "RPBE": 284.9}, "PBE0-D3(BJ)_entropy_at_298_K_and_1_bar_J_per_mol_K": 165}, "spin": "Reaching the products' lowest spins needs a change of spin, whose crossing wasn't calculated.", "ceiling_on_the_forward_rate_at_300_°C": {"log10_per_s_in_100_Pa_of_N2": {"ωB97M-V": -7.8, "PBE0-D3(BJ)": -9.3, "r²SCAN-D4": -8.2, "ωB97M(2)": -7.8, "CCSD(T)": -6.8}, "in_ωB97M-V": {"at_high_pressure": {"log10_per_s": -7.7, "Arrhenius_energy_kJ_per_mol": 289, "log10_of_the_prefactor_per_s": 18.7}, "log10_of_the_share_of_10_Pa_of_this_reactant_that_this_step_alone_would_split_at_equilibrium": -6.8}}}, {"reaction": "CH2C(OH)CHCO → CH2CCCO + H2O", "how": "H moves from C to O through a ring of 4 atoms, and the bond between that O and C breaks", "products_less_the_molecule": {"enthalpy_at_298_K_kJ_per_mol": {"ωB97M-V": 147.5, "PBE0-D3(BJ)": 142.2, "r²SCAN-D4": 124.6, "ωB97M(2)": 144.5, "CCSD(T)": 138.9}, "agreement": "They agree on its sign, and span 23 kJ/mol, or 16% of ωB97M-V's.", "the_same_in_plane_waves": {"rev-vdW-DF2": 115.5, "r²SCAN+rVV10": 128.5, "optB88-vdW": 112.6, "RPBE": 89.3}, "PBE0-D3(BJ)_entropy_at_298_K_and_1_bar_J_per_mol_K": 158}, "saddle": {"notes": "It's the lowest of 24 tries with the learned potential, refined in PBE0-D3(BJ). It was followed downhill to both sides in PBE0-D3(BJ).", "over_the_molecule": {"enthalpy_at_298_K_kJ_per_mol": {"ωB97M-V": 266.9, "PBE0-D3(BJ)": 253.2, "r²SCAN-D4": 241.0, "ωB97M(2)": 269.2, "CCSD(T)": 270.0}, "agreement": "They agree on its sign, and span 29 kJ/mol, or 11% of ωB97M-V's.", "the_same_in_plane_waves": {"rev-vdW-DF2": 228.2, "r²SCAN+rVV10": 241.2, "optB88-vdW": 233.4, "RPBE": 228.0}, "PBE0-D3(BJ)_entropy_at_298_K_and_1_bar_J_per_mol_K": 6}, "in_PBE0-D3(BJ)": {"imaginary_wavenumber_cm⁻¹": 1195, "breaking": [{"bond": "C–H", "length_Å": 1.564, "PBE0_order": 0.28}, {"bond": "C–O", "length_Å": 1.537, "PBE0_order": 0.76}], "forming": [{"bond": "O–H", "length_Å": 1.12, "PBE0_order": 0.49}], "atoms_Å": "C 0.000 0.000 0.000; H 0.301 -0.358 0.973; H 0.615 0.732 -0.502; C -1.086 -0.455 -0.612; O -1.930 -1.481 0.161; H -2.351 -1.049 0.918; C -1.861 -0.396 -1.767; H -2.551 -1.382 -0.767; C -1.822 0.143 -2.933; O -1.891 0.586 -4.008"}}, "forward_rate_at_300_°C": {"log10_per_s_in_100_Pa_of_N2": {"ωB97M-V": -11.0, "PBE0-D3(BJ)": -9.7, "r²SCAN-D4": -8.6, "ωB97M(2)": -11.2, "CCSD(T)": -11.2}, "in_ωB97M-V": {"at_high_pressure": {"log10_per_s": -11.0, "Arrhenius_energy_kJ_per_mol": 271, "log10_of_the_prefactor_per_s": 13.7}, "log10_of_the_share_of_10_Pa_of_this_reactant_that_this_step_alone_would_split_at_equilibrium": -0.6}}}, {"reaction": "CH2C(OH)CHCO → CH2C(O)CHCO + H", "how": "a covalent bond breaks", "products_less_the_molecule": {"enthalpy_at_298_K_kJ_per_mol": {"ωB97M-V": 339.4, "PBE0-D3(BJ)": 326.3, "r²SCAN-D4": 315.7, "ωB97M(2)": 339.6, "CCSD(T)": 342.3}, "agreement": "They agree on its sign, and span 27 kJ/mol, or 8% of ωB97M-V's.", "the_same_in_plane_waves": {"rev-vdW-DF2": 332.5, "r²SCAN+rVV10": 315.5, "optB88-vdW": 325.7, "RPBE": 303.9}, "PBE0-D3(BJ)_entropy_at_298_K_and_1_bar_J_per_mol_K": 119}, "ceiling_on_the_forward_rate_at_300_°C": {"log10_per_s_in_100_Pa_of_N2": {"ωB97M-V": -14.0, "PBE0-D3(BJ)": -12.8, "r²SCAN-D4": -11.9, "ωB97M(2)": -14.0, "CCSD(T)": -14.3}, "in_ωB97M-V": {"at_high_pressure": {"log10_per_s": -14.0, "Arrhenius_energy_kJ_per_mol": 341, "log10_of_the_prefactor_per_s": 17.0}, "log10_of_the_share_of_10_Pa_of_this_reactant_that_this_step_alone_would_split_at_equilibrium": -10.3}}}], "these_channels_together": {"conditions": "10 Pa of the vapour in 100 Pa of N2. In ωB97M-V at 300 °C the fastest is CH2C(OH)CHCO → CH2C(CH)OH + CO, which has only a ceiling. It's for single molecules, with no oligomer counted.", "fastest_of_them_at_300_°C": "the same in every method", "log10_of_the_ceiling_on_the_forward_rate_per_s": {"100 °C": {"ωB97M-V": -21.9, "PBE0-D3(BJ)": -22.2, "r²SCAN-D4": -20.5, "ωB97M(2)": -21.8, "CCSD(T)": -20.2}, "200 °C": {"ωB97M-V": -13.3, "PBE0-D3(BJ)": -14.6, "r²SCAN-D4": -13.2, "ωB97M(2)": -13.3, "CCSD(T)": -12.1}, "300 °C": {"ωB97M-V": -7.8, "PBE0-D3(BJ)": -9.2, "r²SCAN-D4": -8.0, "ωB97M(2)": -7.8, "CCSD(T)": -6.8}, "400 °C": {"ωB97M-V": -4.0, "PBE0-D3(BJ)": -5.2, "r²SCAN-D4": -4.3, "ωB97M(2)": -4.0, "CCSD(T)": -3.3}}, "spread_across_methods_in_powers_of_ten": {"100 °C": 2.0, "200 °C": 2.5, "300 °C": 2.4, "400 °C": 1.9}, "°C_at_which_the_ceiling_on_the_forward_rate_reaches_0.01_per_s": {"ωB97M-V": 475, "PBE0-D3(BJ)": 515, "r²SCAN-D4": 485, "ωB97M(2)": 475, "CCSD(T)": 450}, "°C_at_which_CH2C(OH)CHCO → CH2C(CH)OH + CO_alone_would_split_1%_of_10_Pa_of_its_reactant_at_equilibrium": {"ωB97M-V": 625, "PBE0-D3(BJ)": 680, "r²SCAN-D4": 640, "ωB97M(2)": 625, "CCSD(T)": 590}}, "species": [{"species": "CH2C(OH)CHCO", "spin_in_ωB97M-V": "singlet", "in_PBE0-D3(BJ)": {"bond_lengths_Å": {"C–H": [1.08], "C–C": [1.32, 1.33, 1.45], "C–O": [1.15, 1.36], "O–H": [0.96]}, "dipole_moment_D": 1.62, "highest_filled_level_eV": -6.21, "orbital_gap_eV": 5.05, "zero_point_energy_kJ_per_mol": 187.4, "entropy_at_298_K_J_per_mol_K": 323, "atoms_Å": "C 0.000 0.000 0.000; H 0.364 -0.624 0.806; H 0.223 1.055 0.033; C -0.705 -0.516 -1.010; O -1.026 -1.833 -1.122; H -0.666 -2.308 -0.370; C -1.224 0.257 -2.120; H -1.056 1.322 -2.182; C -1.916 -0.296 -3.095; O -2.524 -0.754 -3.961"}}, {"species": "CH2C(CH)OH", "spin_in_ωB97M-V": "triplet", "in_PBE0-D3(BJ)": {"bond_lengths_Å": {"C–H": [1.08], "C–C": [1.37, 1.38], "C–O": [1.37], "O–H": [0.96]}, "atoms_Å": "C 0.000 0.000 0.000; H 1.011 0.261 -0.261; C -0.754 0.000 1.144; C -0.261 0.401 2.366; H -0.896 0.384 3.241; H 0.761 0.735 2.457; O -2.056 -0.412 1.102; H -2.269 -0.661 0.200"}}, {"species": "CO", "spin_in_ωB97M-V": "singlet", "in_PBE0-D3(BJ)": {"bond_lengths_Å": {"C–O": [1.12]}, "atoms_Å": "C 0.000 0.000 0.000; O -1.112 0.001 -0.160"}}, {"species": "CH2C(O)CHCO", "spin_in_ωB97M-V": "doublet", "in_PBE0-D3(BJ)": {"bond_lengths_Å": {"C–H": [1.08], "C–C": [1.32, 1.44, 1.47], "C–O": [1.15, 1.23]}, "atoms_Å": "C 0.000 0.000 0.000; H -0.238 -0.621 -0.854; H 0.443 0.974 -0.150; C -0.254 -0.426 1.351; O 0.023 0.291 2.308; C -0.857 -1.756 1.508; H -1.105 -2.397 0.674; C -1.116 -2.208 2.723; O -1.338 -2.595 3.779"}}, {"species": "H", "spin_in_ωB97M-V": "doublet"}, {"species": "CH2CCCO", "spin_in_ωB97M-V": "singlet", "in_PBE0-D3(BJ)": {"bond_lengths_Å": {"C–H": [1.08], "C–C": [1.27, 1.28, 1.3], "C–O": [1.16]}, "atoms_Å": "C 0.000 0.000 0.000; H -0.141 0.935 -0.529; H -0.696 -0.262 0.787; C 0.988 -0.793 -0.305; C 1.952 -1.567 -0.602; C 2.920 -2.343 -0.900; O 3.801 -3.049 -1.172"}}, {"species": "H2O", "spin_in_ωB97M-V": "singlet", "in_PBE0-D3(BJ)": {"bond_lengths_Å": {"O–H": [0.96]}, "atoms_Å": "O 0.000 0.000 0.000; H 0.387 0.225 -0.847; H -0.106 -0.952 -0.023"}}], "relaxed_again_in_plane_waves": {"method": "From the same search, relaxed in rev-vdW-DF2 with the spin held, and with vibrations by finite differences. Its entropy is harmonic, at 1 bar, with softer modes raised to 50 cm⁻¹.", "species": [{"species": "CH2C(OH)CHCO", "in_rev-vdW-DF2": {"spin": "singlet", "entropy_at_298_K_J_per_mol_K": 328, "wavenumbers_cm⁻¹_(imaginary_as_negative)": "95 136 354 383 447 473 494 632 645 663 723 878 941 1084 1161 1302 1347 1425 1634 2153 3076 3122 3170 3683"}}]}, "notes_on_the_results": {"doubts": ["The fastest channel, CH2C(OH)CHCO → CH2C(CH)OH + CO, needs a change of spin, so its real rate may be lower by many powers of ten.", "In PBE0-D3(BJ), CH2C(CH)OH has a rearranged form, with 1 C–C bond formed, that is about 124 kJ/mol lower. The values are for the intact form."]}, "run_times": ["search over shapes, conformers and spins, with the learned potential OrbMol-v2, 6 runs (2 to 10 atoms): 9 to 39 s each on 4 vCPUs (AMD EPYC, Intel Xeon).", "rev-vdW-DF2 relaxations and vibrations in plane waves, in the DFT code (10 atoms): 591 s on 8 vCPUs (AMD EPYC).", "single points in four functionals in plane waves, in the DFT code, 9 runs (1 to 10 atoms): 37 to 185 s each on 8 vCPUs (AMD EPYC).", "PBE0-D3(BJ) relaxations and vibrations, in the DFT code, 7 runs (1 to 10 atoms): 3 to 113 s each on 4 vCPUs (AMD EPYC).", "single points in four functionals, with PBE0's charges and bond orders, in the DFT code, 8 runs (1 to 10 atoms): 4 to 65 s each on 4 vCPUs (AMD EPYC).", "survey of the ways to fall apart, with the learned potential OrbMol-v2 (10 atoms): 51 s on 4 vCPUs (Intel Xeon).", "CCSD(T) in a triple-zeta basis, and MP2 in a quadruple-zeta one, in the DFT code, 5 runs (7 to 10 atoms): 19 to 144 s each on 8 vCPUs (AMD EPYC).", "CCSD(T) in a triple-zeta basis, and MP2 in a quadruple-zeta one, in the DFT code, 3 runs (1 to 3 atoms): 2 to 4 s each on 4 vCPUs (AMD EPYC).", "search for a saddle point, with the learned potential OrbMol-v2, 2 runs (10 atoms): 138 to 140 s each on 4 vCPUs (AMD EPYC, Intel Xeon).", "PBE0-D3(BJ) saddle search and vibrations, in the DFT code (10 atoms): 150 s on 4 vCPUs (AMD EPYC)."]}